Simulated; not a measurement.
{"formula": "LaScO3", "space_group": "Pnma", "property": "dielectric response", "method": {"name": "r²SCAN perturbation theory, at 0 K", "program": "dft", "known_error": "In our tests against measurements, in r²SCAN, electronic permittivities under 5, in transition metals' compounds, were typically 10% off (4 crystals), and static ones from 20 to 40 were 16% off (20, mostly measured at room temperature)."}, "notes": ["The indices and the reflectance, at normal incidence, hold well below the gap and above the vibrations, and the polarisability is by Clausius and Mossotti's relation. A single permittivity is a mean over directions, and the single index and the reflectance follow from the mean electronic permittivity. The principal indices are listed lowest first, and the birefringence is their spread.", "Tensors have x along a and y in the plane of a and b, and a Born tensor is that of the atom at its site's listed position, with a row for each direction of the field. An element's sites are numbered in the structure's order.", "The listed frequencies are harmonic, at Γ and transverse, with each degenerate set given once. Stability away from Γ wasn't calculated.", "The remaining notes are on the crystal's structure and ground state.", "The gap in r²SCAN is typically 20 to 30% too narrow, by our tests."], "values": {"static_permittivity": 30.0, "electronic_permittivity": 4.63, "ionic_permittivity": 25.4, "refractive_index": 2.15, "principal_refractive_indices": [2.131, 2.153, 2.172], "birefringence": 0.041, "reflectance_below_the_gap": 0.134, "electronic_polarisability_Å3_per_formula_unit": 8.71, "static_permittivity_tensor": [[28.8, 0, 0], [0, 30.3, 0], [0, 0, 30.9]], "electronic_permittivity_tensor": [[4.63, 0, 0], [0, 4.54, 0], [0, 0, 4.72]], "born_charges_e": [{"site": "La", "mean": 4.17, "tensor": [[4.17, 0, 0.14], [0, 3.94, 0], [0.33, 0, 4.4]]}, {"site": "Sc", "mean": 4.0, "tensor": [[3.98, -0.18, 0.14], [-0.09, 3.99, 0.17], [0.09, 0.06, 4.04]]}, {"site": "O1", "mean": -2.75, "tensor": [[-2.27, 0, -0.31], [0, -3.21, 0], [-0.34, 0, -2.76]]}, {"site": "O2", "mean": -2.71, "tensor": [[-2.94, 0.17, 0.4], [0.23, -2.36, 0.04], [0.39, 0.03, -2.84]]}], "infrared_active_frequencies_cm-1": [105, 107, 138, 158, 167, 187, 226, 252, 275, 277, 292, 311, 312, 321, 323, 353, 358, 383, 414, 440, 459, 471, 477, 501, 530], "permittivity_that_each_adds": [0.45, 0.32, 5.1, 4.95, 4.35, 0.26, 0.08, 0.18, 1.17, 0.85, 1.25, 1.48, 0.17, 1.4, 1.51, 0.7, 0.21, 0.05, 0.08, 0.0, 0.0, 0.33, 0.28, 0.16, 0.01], "other_optical_frequencies_cm-1": [92, 102, 112, 119, 123, 144, 149, 162, 170, 197, 215, 229, 248, 277, 286, 308, 324, 338, 346, 354, 401, 406, 411, 447, 471, 475, 478, 480, 493, 612, 651, 669], "highest_polar_longitudinal_frequency_cm-1": 653}, "measured": ["Measured on LaScO3 (Pnma): refractive index 2.15 (film, ellipsometry at 400 nm).", "Measured: static permittivity 30 (298 K)."], "structure": {"cell": {"a": 5.795, "b": 8.097, "c": 5.678}, "sites": [["La", "4c", 0.0439, 0.25, 0.4891], ["Sc", "4a", 0, 0, 0], ["O", "4c", 0.4678, 0.25, 0.5979], ["O", "8d", 0.2041, 0.5521, 0.7042]], "relaxed_in": "r²SCAN", "starting_structure": "a measured one from the Crystallography Open Database"}, "ground_state": {"method": "r²SCAN", "program": "dft", "energy_above_hull_meV_per_atom": 0, "magnetic_order": "none"}, "notes_on_the_results": {"notes": ["Of the 25.4 that the ions add to the mean permittivity, 5.10 comes from the vibration at 138 cm⁻¹ (kinetic energy 64% O, 24% La and 11% Sc), 4.95 from that at 158 cm⁻¹ (54% O, 32% La and 14% Sc) and 4.35 from that at 167 cm⁻¹ (44% O, 39% La and 18% Sc). The lowest vibration that adds 0.1 or more is at 105 cm⁻¹ (82% La and 12% Sc), and adds 0.45. The polar vibrations' mean frequency, weighted by what each adds and taken over inverse squares, is 178 cm⁻¹.", "The lowest optical vibration's kinetic energy is 91% La, and the highest one's 100% O.", "The structure's symmetry forbids piezoelectricity."]}, "run_times": {"this_property": ["r²SCAN DFPT Γ-point phonons, permittivity and Born charges with their ground state (20 atoms, 36 k-points, 144-point k-mesh for the field's response in a reduced basis): 4.0 min on 16 vCPUs (AMD EPYC)."]}}